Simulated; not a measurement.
{"step": "SiH2Cl2* → SiH2Cl* + Cl*", "face": "Cu(111)", "about": "Part of a network of reactions for the thermal atomic layer deposition of Cu on itself. The slab was cut from the crystal at rev-vdW-DF2's lattice (a = 3.608 Å), and is 6.2 Å thick, with its lowest 50% of atoms held. In rev-vdW-DF2's tests of this slab with Cl, CO and an adatom, a finer k-mesh than the energies' moved an energy of adsorption by up to 0.02 eV (1.4%), a wider cell (where the site was the same) by 0.03 eV (2.2%), and more held layers by 0.04 eV (3.0%), where the percentages are of those energies' mean size.", "method": "Plane-wave PAW DFT in our DFT code. rev-vdW-DF2 made the structures and vibrations, from starts that learned potentials proposed, and r²SCAN+rVV10, optB88-vdW and RPBE are single points on those structures. optB88-vdW is close kin to rev-vdW-DF2, so their agreement shows little, and RPBE has no dispersion, so it binds large fragments too weakly. A star marks what is adsorbed. Each fragment is alone in its cell on a clean face, where a film that grows is crowded and rough. Energies are electronic, with no zero-point energy unless they say so. The slab is Cu64, with its lowest 32 atoms held, in a cell of 0.90 nm² by 22.5 Å, with a dipole correction. Its k-mesh is 2×2 shifted for structures and 4×4 shifted for energies, which are extrapolated from a Gaussian smearing of 0.2 eV. Each energy had a search for lower electronic states. rev-vdW-DF2's also tested for a magnet, and the other methods have spin only where it found one. Wavenumbers are with the slab held still, so by the reduced mass the stretch of a bond to one of its atoms is too low, by up to about half where that atom is much the lighter. Reactants and products are each at their lowest found, and apart, from runs that aren't among those timed here. For a metal complex that any cycle doses, a whole silane, H2, O2, O3 and N2O, that is only among the forms in which it lands from the gas. Free molecules and solids were relaxed in rev-vdW-DF2 too, in cells and meshes of their own, and each method has one cutoff for them and the slab. Atoms count as bonded within 1.22 times the sum of their covalent radii plus 0.1 Å, and hollows of different stacking aren't told apart.", "search": "The learned potential PET-MAD began 18 scans and 40 guesses with the bonds half made, and refined the lowest, which it also tried at 24 other places. Another learned potential climbed from 32 copies of the lowest tops. DFT tried 2 of the lowest paths, and a lower one may exist. Moves between sites and conformers are taken to be faster than the step. One calculator jumped between all these structures, which is the likely cause of any warning on its trajectory's energy.", "known_errors": ["Against 15 barriers of small molecules on Ru, Rh, Ir and NiAl, derived from measurements (three are those of functionals that match molecular beams, one of them RPBE), the mean absolute error was 0.41 eV (46% of the mean size) in rev-vdW-DF2, 0.50 (55%) in r²SCAN+rVV10, 0.35 (39%) in optB88-vdW and 0.16 (18%) in RPBE. On average rev-vdW-DF2 put the 7 from the gas 0.56 eV (77%) too low, the 5 splittings on the surface 0.29 eV (31%) too low and the 3 recombinations 0.28 eV (22%) too high. In rev-vdW-DF2, 29 differences between them of over 0.2 eV (0.87 on average) were 58% off, and 86% had the right sign. So rev-vdW-DF2 missed our pass mark (0.2 eV and 25%, with differences under 50% off and 85% right in sign). RPBE met it. Trends between faces are barely tested. No measured case had a halogen, a precursor or a large ligand, or was on Mo or a silicide.", "A random 162 steps were searched again on PET-MAD alone, about three times as hard and from another seed. In rev-vdW-DF2 its top was over 0.1 eV lower (about 14% of a typical barrier) in 24, and that much higher in 11. Only 10 of the lower ones were converged saddles that lead to the products, and those were at most 0.5 eV lower.", "As a test of the program alone, VASP made r²SCAN+rVV10 single points on the same structures for 1099 steps of smaller fragments without spin. Its barriers differed from our DFT code's by a mean 0.004 eV (0.6% of their mean size), and by at most 0.03."], "outcome": "The top is a saddle that was converged on DFT's forces, with a negative curvature along its mode. DFT relaxations from its two sides gave the structures before and after it. Those could stop at 0.05 eV/Å, so either may be a shelf and no true minimum.", "top_above_the_reactants_eV": {"rev-vdW-DF2": 0.42, "r²SCAN+rVV10": 0.42, "optB88-vdW": 0.43, "RPBE": 0.54, "range": "0.12 eV, 27% of their mean size (0.01 eV without RPBE)"}, "top_above_the_free_molecule_eV": {"rev-vdW-DF2": -0.02, "r²SCAN+rVV10": -0.44, "optB88-vdW": 0.07, "RPBE": 1.0, "range": "1.44 eV, 376% of their mean size (0.51 eV without RPBE)", "signs": "differ"}, "reaction_energy_eV": {"rev-vdW-DF2": -0.44, "r²SCAN+rVV10": -0.57, "optB88-vdW": -0.48, "RPBE": -0.27, "range": "0.30 eV, 68% of their mean size (0.13 eV without RPBE)", "signs": "agree"}, "rates": {"about": "By transition-state theory, at kT/h over the highest in free energy of the top and the two sides, with no tunnelling, diffusion or count of equivalent paths. Where two fragments meet, a constant is per site, and is to be multiplied by both coverages. The adsorbate's atoms vibrate harmonically on a rigid slab, with imaginary modes and those under 50 cm⁻¹ raised to that, which understates the entropy of what is loosely bound.", "°C": [200, 300, 400], "forward": {"rev-vdW-DF2_zero_point_change_to_the_top_eV": -0.02, "rev-vdW-DF2_prefactor_over_the_top_at_300_°C_per_s": "4.8e+12", "log10_rate_constant_per_s": {"rev-vdW-DF2": [8.3, 9.1, 9.7], "r²SCAN+rVV10": [8.4, 9.1, 9.7], "optB88-vdW": [8.3, 9.1, 9.6], "RPBE": [7.1, 8.1, 8.8], "range": [1.3, 1.0, 0.9], "range_without_RPBE": [0.1, 0.0, 0.1]}}, "backward": {"rev-vdW-DF2_zero_point_change_to_the_top_eV": -0.02, "rev-vdW-DF2_prefactor_over_the_top_at_300_°C_per_s": "3.1e+12", "log10_rate_constant_per_s": {"rev-vdW-DF2": [3.5, 5.1, 6.2], "r²SCAN+rVV10": [2.2, 4.0, 5.2], "optB88-vdW": [3.1, 4.7, 5.9], "RPBE": [4.1, 5.6, 6.6], "range": [1.9, 1.6, 1.4], "range_without_RPBE": [1.3, 1.1, 1.0]}}, "from_the_gas": {"about": "Of an ideal gas that is trapped at every collision, and then either leaves or takes this step, on 15 sites a nm².", "collisions_per_site_and_s_at_10_Pa": [8000.0, 7300.0, 6700.0], "log10_chance_per_collision": {"rev-vdW-DF2": [-3.4, -3.4, -3.4], "r²SCAN+rVV10": [0.0, -0.2, -0.4], "optB88-vdW": [-4.4, -4.2, -4.1], "RPBE": [-14.3, -12.4, -11.0], "range": [14.3, 12.2, 10.6], "range_without_RPBE": [4.4, 4.0, 3.7]}}}, "in_rev-vdW-DF2": {"apart": {"SiH2Cl2*": "Si to 2 Cu; H to 1 Cu (×2)", "Cl*": "Cl to 3 Cu", "SiH2Cl*": "Si to 3 Cu; H to 1 Cu"}, "along_the_path": {"before": {"eV_against_the_top_on_the_structures_mesh": -0.43, "parting_Cl1–Si2_Å": 2.08, "bonded": "Si to 2 Cu; H to 1 Cu (×2)"}, "top": {"eV_against_the_top_on_the_structures_mesh": 0.0, "parting_Cl1–Si2_Å": 2.74, "bonded": "Cl to 1 Cu; Si to 3 Cu; H to 1 Cu (×2)"}, "after": {"eV_against_the_top_on_the_structures_mesh": -0.85, "parting_Cl1–Si2_Å": 4.52, "bonded": "Cl to 3 Cu; Si to 3 Cu; H to 1 Cu"}}, "at_the_top": {"bonds_to_the_slab_Å": {"Cl1–Cu(s)": [2.28], "Si2–Cu(s)": [2.32, 2.34, 2.49], "H3–Cu(s)": [1.72], "H4–Cu(s)": [1.73]}, "own_bonds_Å": {"Si2–H3": 1.6, "Si2–H4": 1.6, "Si2–Cl5": 2.06}, "bader_charge_e": -0.38, "bader_charges_e": {"Cl1": -0.55, "Si2": 1.91, "H3": -0.51, "H4": -0.52, "Cl5": -0.71}, "work_function_eV": {"clean": 5.02, "with_it": 5.3}, "d_band_centre_of_the_bonded_atoms_when_clean_eV": -2.44, "largest_move_of_a_slab_atom_Å": 0.12, "wavenumbers_cm-1": "197i 50 51 52 83 181 213 237 544 622 636 965 988 1475 1557", "structure_Å": "Cl1 0.00 0.00 2.36; Si2 0.07 -2.69 1.84; H3 1.56 -2.11 1.73; H4 -1.45 -2.19 1.75; Cl5 0.11 -3.70 3.63; Cu(s) 0.05 0.05 0.08; Cu(s) 0.05 -4.40 0.04; Cu(s) -1.33 -2.21 0.03; Cu(s) 1.42 -2.21 0.01"}}, "notes": ["In RPBE the reactant lies above the free molecule at this structure, so that method's rates here mean little."], "run_times": ["a search for a fragment's poses with the learned potential PET-MAD (69 atoms): 461 s on 16 vCPUs (AMD EPYC).", "a search for a step's saddles with the learned potential PET-MAD (69 atoms): 616 s on 16 vCPUs (AMD EPYC).", "rev-vdW-DF2 search for a saddle and its ends in our DFT code, with the learned potential PET-MAD choosing the steps, 2 runs (69 atoms): 434 to 883 s each on 16 vCPUs (AMD EPYC).", "rev-vdW-DF2 relaxation of a slab in our DFT code (64 atoms): 33 s on 16 vCPUs (AMD EPYC).", "rev-vdW-DF2 single point on a slab in our DFT code, with a search for lower electronic states, 3 runs (64 to 69 atoms): 61 to 741 s each on 16 vCPUs (AMD EPYC, Intel Xeon).", "r²SCAN+rVV10 single point on a slab in our DFT code, with a search for lower electronic states, 2 runs (64 to 69 atoms): 156 to 248 s each on 16 vCPUs (AMD EPYC).", "optB88-vdW single point on a slab in our DFT code, with a search for lower electronic states, 2 runs (64 to 69 atoms): 51 to 56 s each on 16 vCPUs (AMD EPYC).", "RPBE single point on a slab in our DFT code, with a search for lower electronic states, 2 runs (64 to 69 atoms): 42 to 80 s each on 16 vCPUs (AMD EPYC).", "searches for saddles and their ends with a learned potential, and not DFT (69 atoms): 16 s on one shared H100.", "rev-vdW-DF2 force constants of an adsorbate by finite differences in our DFT code (69 atoms): 891 s on 16 vCPUs (Intel Xeon)."]}